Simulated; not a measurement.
{"formula": "CdSb2O6", "space_group": "P-31m", "property": "effective masses", "method": {"name": "r²SCAN without spin–orbit coupling or phonons, as the bare bands' conductivity masses, averaged over each edge's carriers at 300 K", "program": "The DFT code and BoltzTraP2 26.3.1", "known_error": "We have no test on bands as narrow as its holes', whose masses depend strongly on the functional, and whose real carriers often hop as small polarons, while in our tests the electrons' masses of 12 semiconductors were 8% off HSE06's."}, "notes": ["A carrier's mass is the harmonic mean over directions.", "The distance to the next band is the least at one k-point, among the states within 0.1 eV of the edge.", "Coordinates of k are in the reciprocal axes of the conventional cell.", "The remaining notes are on the crystal's structure and ground state.", "The gap of an oxide of Zn, Cd, In or tetravalent Sn in r²SCAN is often half the real one."], "caution": "Some of these results are doubtful; see the notes after them.", "structure": {"cell": {"a": 5.26, "c": 4.827}, "sites": [["Cd", "1a", 0, 0, 0], ["Sb", "2d", "1/3", "2/3", 0.5], ["O", "6k", 0.3657, 0, 0.2764]], "relaxed_in": "r²SCAN", "starting_structure": "a calculated one from the Materials Project"}, "values": {"electron_mass_mₑ": 0.27, "electron_masses_by_direction_mₑ": {"in the ab plane": 0.26, "along c": 0.31}, "electron_density_of_states_mass_mₑ": 0.27, "effective_density_of_conduction_states_at_300_K_per_cm3": 3.5e+18, "conduction_bottom_at": "Γ", "distance_to_the_next_conduction_band_eV": 4.05, "hole_mass_mₑ": 4.4, "hole_masses_by_direction_mₑ": {"in the ab plane": 14, "along c": 1.9}, "hole_density_of_states_mass_mₑ": 13, "effective_density_of_valence_states_at_300_K_per_cm3": 1.1e+21, "valence_top_at": "near k = (0.34, 0.33, 0.33)", "distance_to_the_next_valence_band_eV": 0.05}, "ground_state": {"method": "r²SCAN", "program": "dft", "energy_above_hull_meV_per_atom": 0, "magnetic_order": "none"}, "notes_on_the_results": {"notes": ["HSE06 puts the valence top near k = (0.33, 0.33, 0.17), so the holes' masses may differ from these."]}, "run_times": {"this_property": ["r²SCAN single point with band energies, 3 runs (9 atoms, 96 k-points): from 6 s (bands at 1 k-point) to 20 s (bands at 213 k-points) on 4 vCPUs (AMD EPYC), summing to 33 s.", "r²SCAN single point with band energies, 3 runs (9 atoms, 96 k-points): from 7 s to 9 s (both of those: bands at 320 k-points) on 16 vCPUs (AMD EPYC), summing to 25 s.", "BoltzTraP2, band interpolation and Boltzmann transport (9 atoms, 6 bands, 536 irreducible k-points): 15 s on 4 vCPUs (AMD EPYC).", "Together these used 9.9 vCPU-minutes."]}}